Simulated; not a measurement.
{"formula": "CaBi2O4", "space_group": "C2/m", "property": "point defect", "of": {"defect": "interstitial Bi"}, "method": {"name": "DD-RSH-CAM supercell at one k-point, with the atoms held where r²SCAN left them after a search in PBEsol, and corrected for its size", "program": "VASP 6.6.1, with our DFT code for the band gap and the permittivities, and pydefect 0.10.1 for the correction"}, "notes": ["Charges from +3 to −3 were calculated, in a supercell of 56 atoms whose images lie 9.7 Å apart. There, at one mean-value k-point, away from Γ, VASP relaxed 23 defect structures with PBEsol, and then, with r²SCAN, the best at each charge that the defect held. A relaxation stops, often at its first step in the second functional, once it is predicted to gain under 4 meV more in the first or 8 meV in the second, and that gain is counted. One that runs out of steps may have up to 50 meV left. The size correction (after Kumagai and Oba) uses a static permittivity of 7 to 43 by axis.", "VASP then ran DD-RSH-CAM on seven of the defect's structures and on the perfect cell, with the atoms held. Those are the states that were stable in r²SCAN or might become so, and the hybrid hasn't tested any other charge. The valence-band top is the perfect cell's highest level, moved by r²SCAN's step from its k-point to the true top, and the gap of 3.8 eV is DD-RSH-CAM's by our DFT code. These values leave out spin–orbit coupling, which narrows the ground state's gap by 0.07 eV. DD-RSH-CAM's share of exact exchange falls from 100% at short range to 22% at long range, which is the inverse of the crystal's electronic permittivity, and is half way between at 0.4 Å.", "Each charge's spin was chosen at a k-point that splits degenerate levels, and in PBEsol unless another came close there, so a higher one may be the true one. Only its likeliest places were calculated, so a lower one may have been missed. Only the nearest neighbours are listed, so longer bonds may be left out."], "caution": "Some of these results are doubtful; see the notes after them.", "values": {"host_band_gap_eV": 3.8, "stable_charges": [3, -1, -2, -3], "further_charges_may_be_stable": true, "transition_levels": [{"charges": "+3/-1", "above_valence_band_eV": 3.27, "below_conduction_band_eV": 0.53}, {"charges": "-1/-2", "above_valence_band_eV": 3.29, "below_conduction_band_eV": 0.51}, {"charges": "-2/-3", "above_valence_band_eV": 3.38, "below_conduction_band_eV": 0.41}]}, "structure": {"cell": {"a": 11.241, "b": 3.519, "c": 6.653, "beta": 112.82}, "sites": [["Ca", "2a", 0, 0, 0], ["Bi", "4i", 0.2131, 0, 0.7294], ["O", "4i", 0.1831, 0, 0.3236], ["O", "4i", 0.368, 0, 0.0434]], "relaxed_in": "r²SCAN", "starting_structure": "a calculated one from the Alexandria database"}, "ground_state": {"method": "r²SCAN", "program": "our DFT code", "energy_above_hull_meV_per_atom": 27, "magnetic_order": "none"}, "notes_on_the_results": {"notes": ["As the Fermi level rises through the gap, the defect's charge goes from +3 to −1, then −2, then −3. (+3/−1) lies 3.27 eV above the valence-band top and 0.53 eV below the conduction-band bottom. It takes more than one electron at once (negative U), and there the charge +2 lies 0.39 eV higher by a hydrogen-like estimate, +1 lies 0.15 eV higher and 0 lies 0.35 eV higher. (−1/−2) lies 3.29 eV above the valence-band top and 0.51 eV below the conduction-band bottom. (−2/−3) lies 3.38 eV above the valence-band top and 0.41 eV below the conduction-band bottom.", "Counting from the valence-band top, the study from r²SCAN's energies, in HSE06's gap of 2.9 eV, has (+3/−1) at 2.51 eV; (−1/−2) at 2.64 eV; (−2/−3) at 2.80 eV. That puts (+3/−1) 0.40 eV, (−1/−2) 0.27 eV and (−2/−3) 0.11 eV below HSE06's conduction-band bottom.", "At a charge of +3, it has 3 O at 2.13 Å. At a charge of −1, it has 2 O at 2.59 to 2.62 Å and 4 Bi at 3.04 Å. At a charge of −2, with one unpaired electron and 63% of the atoms' spin on one Bi, it has 6 O at 2.82 to 3.34 Å and 4 Bi at 3.03 Å. At a charge of −3, it has 8 O at 2.91 to 3.46 Å and 4 Bi at 3.00 Å.", "At a charge of +3, DD-RSH-CAM leaves a force of 1.0 eV/Å, net of any in the perfect cell, on an atom, so that state might gain up to some tenths of an eV by relaxing.", "At a charge of +3 at least one starting structure didn't settle, or rearranged the whole cell, and is left out. The search stops at a charge of +3, though the defect has more electrons to lose. So a level may be missing where the Fermi level is low.", "The charge −2 is stable by only 0.04 eV, which is within this method's error, so it may not be stable at all. In our tests on nine oxides of Zn, Cd or main-group metals, DD-RSH-CAM's gap was always wider than the measured one, by 0.7 eV on average. So this gap may be too wide, and levels may lie nearer one edge or both than is given.", "The remaining notes are on the crystal's structure and ground state.", "The crystal lies 27 meV per atom above another structure of this formula, one from the Materials Project in space group C2/c.", "Without spin–orbit coupling, a wide gap in r²SCAN of an oxide of Bi is typically within about 10% of the measured edge of absorption."], "on_the_method": {"known_error": "This sort of defect wasn't checked systematically, but donors' levels deeper than 0.1 eV were 0.4 eV from measured ones on average, and anion vacancies' 0.2 eV."}}, "run_times": {"this_property": ["Our DFT code, r²SCAN DFPT permittivity and Born charges with their ground state (7 atoms, 120 k-points, further k-points of its own for the field's response): 14 s on 16 vCPUs (AMD EPYC).", "Our DFT code, RPA@r²SCAN dielectric matrix at one q-point with its ground state (7 atoms, 6 k-points, 1,089 empty bands, 150 eV screening cutoff): 12 s on 16 vCPUs (AMD EPYC).", "Our DFT code, DD-RSH-CAM single point (7 atoms, 80 k-points): 31 s on 16 vCPUs (AMD EPYC).", "Our DFT code, DD-RSH-CAM's screened stand-in single point with band energies (7 atoms, 80 k-points, bands at 2 k-points): 39 s on 16 vCPUs (AMD EPYC).", "Our DFT code, r²SCAN single point (7 atoms, 80 k-points): 6 s on 4 vCPUs (AMD EPYC).", "Our DFT code, HSE06 single point with band energies (7 atoms, 80 k-points, bands at 2 k-points): 36 s on 16 vCPUs (AMD EPYC).", "Our DFT code, r²SCAN single point with band energies (7 atoms, 225 k-points, bands at 4 k-points): 9 s on 4 vCPUs (AMD EPYC).", "Our DFT code, r²SCAN DFPT Γ-point phonons, permittivity and Born charges with their ground state (7 atoms, 120 k-points, further k-points of its own for the field's response): 20 s on 16 vCPUs (AMD EPYC).", "pydefect, finite-size charge corrections, 34 runs: 2 to 4 s each on 4 vCPUs, summing to 83 s.", "Its runs, timed or not, include those on the perfect crystal, and the semilocal search for the defect's structures."]}}